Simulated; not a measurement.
{"formula": "Bi4In2S9", "space_group": "P-3c1", "property": "point defect", "of": {"defect": "interstitial S"}, "method": {"name": "r²SCAN+rVV10 supercell at one k-point, searched from several starting structures in PBEsol, corrected for its size, and set against HSE06's band edges", "program": "VASP 6.6.1, with our DFT code for the band edges and the permittivity, and pydefect 0.10.1 for the correction"}, "notes": ["Only its likeliest places were calculated, so a lower one may have been missed. Only the nearest neighbours are listed, so longer bonds may be left out.", "The remaining notes are on the crystal's structure and ground state.", "The ground state's band edges weren't searched for again with spin–orbit coupling, so its gap with that may be too wide. The ground state's two gaps alone don't show whether spin–orbit coupling has inverted the bands.", "Without spin–orbit coupling, the gap in r²SCAN+rVV10 of a compound of Pb, Bi or Po can be far wider than the real one, as it is in PbTe and Bi₂Te₃.", "With spin–orbit coupling a gap in r²SCAN+rVV10 is usually too narrow, unless the bands are inverted, so it needn't be nearer the real one than the gap without."], "caution": "Some of these results are doubtful; see the notes after them.", "values": {"host_band_gap_eV": 1.26, "stable_charges": [0, -2], "further_charges_may_be_stable": true, "transition_levels": [{"charges": "0/-2", "above_valence_band_eV": 0.69, "below_conduction_band_eV": 0.56}], "formation_energy_with_fermi_level_at_valence_band_top_eV": {"0": 0.54, "-2": 1.92}, "formation_energy_with_fermi_level_in_mid_gap_eV": 0.54, "growth_for_these_energies": {"favours_the_defect": "most", "chemical_potentials_from_elements_at_0_K_eV": {"S": 0.0}, "in_equilibrium_with": ["the phases into which the crystal would decompose, in its place", "elemental S"]}, "opposite_growth": {"chemical_potentials_from_elements_at_0_K_eV": {"S": -0.76}, "in_equilibrium_with": ["the phases into which the crystal would decompose, in its place", "elemental Bi", "solid Bi₂S₃ from the Materials Project"], "adds_to_formation_energy_eV": 0.76}}, "structure": {"cell": {"a": 6.896, "c": 18.559}, "sites": [["Bi", "4d", "1/3", "2/3", 0.02], ["Bi", "4d", "1/3", "2/3", 0.3137], ["In", "4c", 0, 0, 0.1509], ["S", "6f", 0.2833, 0, 0.25], ["S", "12g", 0.0316, 0.348, 0.9142]], "relaxed_in": "r²SCAN+rVV10", "starting_structure": "a calculated one from the Alexandria database"}, "ground_state": {"method": "r²SCAN+rVV10", "program": "our DFT code", "energy_above_hull_meV_per_atom": 69, "magnetic_order": "none"}, "notes_on_the_results": {"notes": ["Charges from 0 to −2 were calculated, in a supercell of 90 atoms whose images lie 11.9 Å apart. There, at one mean-value k-point, away from Γ, VASP relaxed a range of defect structures with PBEsol, and then, with r²SCAN+rVV10, the best at each charge that the defect held. A relaxation stops, often at its first step in the second functional, once it is predicted to gain under 4 meV more in the first or 8 meV in the second, and that gain is counted. One that runs out of steps may have up to 50 meV left. The size correction (after Kumagai and Oba) uses a static permittivity of 36 to 42 by axis.", "Aligned by the mean electrostatic potential, HSE06's valence-band top lies 0.22 eV below r²SCAN+rVV10's, and its conduction-band bottom 0.08 eV above r²SCAN+rVV10's, whose gap is 0.96 eV with the supercell's settings. These values leave out spin–orbit coupling, which narrows the ground state's gap by 0.34 eV. Unless it is said below, a deep level stays put while those edges move, so its depth changes by that edge's shift.", "The level (0/−2) takes more than one electron at once, and there the charge −1 lies at most 0.56 eV higher (which is what a free electron adds to the charge of 0), so the size of any negative U isn't known.", "At a charge of −2, it has 3 Bi at 2.73 to 2.82 Å, 1 In at 2.73 Å and 2 S at 3.11 to 3.13 Å, and one S atom has moved 1.6 Å away from it. At a charge of 0, it has 1 S at 2.10 Å, and one S atom has moved 1.1 Å away from it.", "These energies put the crystal 69 meV per atom above its competing phases of other formulas, so it is taken as level with them, which narrows the chemical potentials' range or fixes them.", "No run was made at a positive charge, since the search stops where PBEsol shows no level of the defect's own for more holes, so such a state isn't ruled out. Its structures include those of a second search, for the crystal's doping limits, which chooses its own starting structures and charges. The best structure at a charge of −2 came from the search for a trapped hole, one of whose distortions stays when the hole is taken out. That search was then made again. Each of those new best structures, as PBEsol had it, was also relaxed at the charges beside its own, which gave no clearly lower state in which the defect holds its charge. Such a structure was kept in place of the first search's only if r²SCAN+rVV10 put it over 0.05 eV lower, both with and without the size correction and the band edges' moves.", "With the Fermi level less than 0.30 eV below the conduction-band bottom its energy is below zero, so it would form until it had pushed the Fermi level back. No growth is in equilibrium with so unstable a crystal. Its own atoms' chemical potentials are on average 0.07 eV higher than those that are used, and one element's may be many times that, which would shift the formation energies, but not the levels."], "on_the_method": {"known_error": "This sort of defect wasn't checked systematically, but donors' levels deeper than 0.1 eV were 0.4 eV from measured ones on average, and anion vacancies' 0.6 eV; formation energies were 0.5 eV off for Schottky and Frenkel pairs, nearly all in halides, and a like calculation of neutral oxygen vacancies was 0.8 eV off."}}, "run_times": {"this_property": ["Our DFT code, r²SCAN single point (30 atoms, 36 k-points): 43 s on 4 vCPUs (Intel Xeon Platinum 8259CL).", "Our DFT code, r²SCAN single point (30 atoms, 72 k-points): 13 s on 16 vCPUs (AMD EPYC).", "Our DFT code, r²SCAN single point with band energies, 2 runs (30 atoms, 36 k-points): 11 s (bands at 4 k-points) and 26 s (bands at 48 k-points) on 16 vCPUs (AMD EPYC).", "Our DFT code, HSE06 single point (30 atoms, 36 k-points): 3.1 min on 32 vCPUs (AMD EPYC).", "Our DFT code, r²SCAN single point with band energies (30 atoms, 36 k-points, bands at 4 k-points): 18 s on 4 vCPUs (AMD EPYC 9R45).", "Our DFT code, r²SCAN DFPT Γ-point phonons, permittivity and Born charges with their ground state (30 atoms, 36 k-points, further k-points of its own for the field's response): 11 s on one H100 GPU.", "pydefect, finite-size charge corrections, 26 runs: 2 to 12 s each on 4 vCPUs, summing to 1.7 min.", "A calculation may also rest on runs that weren't added for it.", "Its runs, timed or not, include those on the perfect crystal, and any on an element, but not those behind its hull of competing phases."]}}